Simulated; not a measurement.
{"formula": "NaCd2GaS4", "space_group": "I-42m", "property": "effective masses", "method": {"name": "r²SCAN without spin–orbit coupling or phonons, as the bare bands' conductivity masses, averaged over each edge's carriers at 300 K", "program": "The DFT code and BoltzTraP2 26.3.1", "known_error": "In our tests against HSE06 with spin–orbit coupling, r²SCAN's mean masses were 8% off for the electrons of 12 semiconductors and 13% off for the holes of nine, which were mostly too light."}, "notes": ["A carrier's mass is the harmonic mean over directions.", "The distance to the next band is the least at one k-point, among the states within 0.1 eV of the edge.", "The remaining notes are on the crystal's structure and ground state.", "The gap in r²SCAN is typically 20 to 30% too narrow, by our tests."], "structure": {"cell": {"a": 6.087, "c": 10.449}, "sites": [["Na", "2a", 0, 0, 0], ["Cd", "4d", 0, 0.5, 0.25], ["Ga", "2b", 0, 0, 0.5], ["S", "8i", 0.2201, 0.2201, 0.3792]], "relaxed_in": "r²SCAN", "starting_structure": "a calculated one from the Alexandria database"}, "values": {"electron_mass_mₑ": 0.22, "electron_density_of_states_mass_mₑ": 0.22, "effective_density_of_conduction_states_at_300_K_per_cm3": 2.5e+18, "conduction_bottom_at": "Γ", "distance_to_the_next_conduction_band_eV": 1.71, "hole_mass_mₑ": 0.84, "hole_masses_by_direction_mₑ": {"in the ab plane": 1.1, "along c": 0.58}, "hole_density_of_states_mass_mₑ": 0.81, "effective_density_of_valence_states_at_300_K_per_cm3": 1.8e+19, "valence_top_at": "Γ", "distance_to_the_next_valence_band_eV": 0.16}, "ground_state": {"method": "r²SCAN", "program": "dft", "energy_above_hull_meV_per_atom": 10, "magnetic_order": "none"}, "run_times": {"this_property": ["r²SCAN single point with band energies, 3 runs (8 atoms, 75 k-points): from 14 s (bands at 34 k-points) to 38 s (bands at 144 k-points) on 4 vCPUs (Intel Xeon), summing to 84 s.", "r²SCAN single point with band energies, 3 runs (8 atoms, 75 k-points): from 17 s to 18 s (both of those: bands at 320 k-points) on 16 vCPUs (Intel Xeon), summing to 53 s.", "BoltzTraP2, band interpolation and Boltzmann transport (8 atoms, 4 bands, 368 irreducible k-points): 11 s on 4 vCPUs (AMD EPYC).", "Together these used 20 vCPU-minutes."]}}